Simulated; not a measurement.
{"formula": "BaIrO5", "space_group": "P-1", "property": "a calculation that gave no result", "of": {"calculation": "the phonons' Boltzmann equation", "settings": {"functional": "r2SCAN", "temperature": 300, "grain": 100}}, "method": {"name": "the phonons' Boltzmann equation, for the crystal as relaxed in r²SCAN", "program": "dft"}, "notes": ["The remaining notes are on the crystal's structure and ground state.", "r²SCAN can choose the wrong magnetic order, or give one to a crystal that really has none."], "caution": "The crystal's structure or ground state is in some doubt; see the notes after the results.", "structure": {"cell": {"a": 4.829, "b": 5.958, "c": 6.913, "alpha": 78.86, "beta": 83.51, "gamma": 89.91}, "sites": [["Ba", "2i", 0.1154, 0.2105, 0.1823], ["Ir", "2i", 0.4539, 0.6832, 0.3132], ["O", "2i", 0.1787, 0.7108, 0.1503], ["O", "2i", 0.2614, 0.8355, 0.4815], ["O", "2i", 0.2837, 0.396, 0.4865], ["O", "2i", 0.343, 0.0675, 0.8244], ["O", "2i", 0.3587, 0.5126, 0.8224]], "relaxed_in": "r²SCAN", "starting_structure": "a calculated one from the Alexandria database"}, "ground_state": {"method": "r²SCAN", "program": "dft", "energy_above_hull_meV_per_atom": 127, "magnetic_order": "antiferromagnetic"}, "notes_on_the_results": {"notes": ["The conductivity isn't settled, since in 2 of the first 2 pairs of displaced supercells the electrons settled with other magnetic moments than the crystal's at rest.", "The remaining notes are on the crystal's structure and ground state.", "In r²SCAN, a gap as narrow as this crystal's is often half the real one, or less."]}, "run_times": {"this_calculation": ["Drawing of randomly displaced supercells: 3 s on 4 vCPUs (AMD EPYC).", "r²SCAN single point, 4 runs (spin-polarised): from 75 s (84 atoms, 18 k-points) to 4.4 min (140 atoms, 12 k-points) on 16 vCPUs (AMD EPYC), summing to 12 min.", "Together these used 3.1 vCPU-hours."]}}